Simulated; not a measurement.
{"formula": "Na2SO4", "space_group": "Fddd", "property": "relaxed structure and ground state", "method": {"name": "revPBE+D3", "program": "dft", "in_general": "The crystal is relaxed with density functional theory in a plane-wave PAW code, using revPBE+D3, with spin. That is revPBE, a GGA functional, with the D3(BJ) correction for dispersion forces. DFT starts from a learned potential's guess (PET-MAD or PET-OMat) where that lies near the starting structure, and from the starting structure too where the guess goes far. A few collinear magnetic orders are tried wherever a moment survives, and the relaxation keeps the starting symmetry unless such an order lowers it. All this is at 0 K, for perfectly ordered crystals, without zero-point energy, spin–orbit coupling or a Hubbard U."}, "values": {"volume_Å3_per_atom": 12.71, "density_g_per_cm3": 2.65, "formation_energy_eV_per_atom": -1.84, "band_gap_eV": 5.39, "least_direct_gap_eV": 5.41, "magnetic_order": "none"}, "structure": {"origin_choice": 2, "cell": {"a": 5.888, "b": 9.772, "c": 12.376}, "sites": [["Na", "16f", 0.125, 0.4415, 0.125], ["S", "8a", 0.125, 0.125, 0.125], ["O", "32h", 0.0219, 0.2845, 0.4434]], "relaxed_in": "revPBE+D3", "starting_structure": "a measured one from the Crystallography Open Database", "before_relaxation": {"space_group": "Fddd", "origin_choice": 2, "cell": {"a": 5.868, "b": 9.829, "c": 12.302}, "sites": [["Na", "16f", 0.125, 0.4416, 0.125], ["S", "8a", 0.125, 0.125, 0.125], ["O", "32h", 0.0207, 0.2862, 0.4428]]}}, "measured": ["Measured at an unlisted temperature: a = 5.868 Å, b = 9.829 Å and c = 12.302 Å (Hawthorne and Ferguson, The Canadian Mineralogist 13, 181, 1975; COD 9004092). The relaxed volume is 0.4% larger. In the measured cell, the relaxed fractional coordinates put every atom within 0.02 Å of its measured place."], "notes_on_the_results": {"notes": ["Relaxed Na₂SO₄: space group Fddd, 14 atoms in the primitive cell, 12.71 Å³ per atom, 2.65 g/cm³", "Neighbours: Na has 6 O (2 at 2.34, 2 at 2.42 and 2 at 2.52 Å). S has 4 O at 1.50 Å. O has 1 S at 1.50 Å and 3 Na (1 at 2.34, 1 at 2.42 and 1 at 2.52 Å). The shortest Na–Na distance is 3.22 Å.", "Formation energy: −1.840 eV per atom, from bcc Na (space group Im-3m), orthorhombic S₈ (space group Fddd) and O₂ molecules.", "Magnetism: no moments survive from a start with parallel spins.", "Band gap (revPBE+D3): 5.39 eV, indirect, from a point near k = (0, 0.33, 0) to Γ. At their nearest, the two edges' k-points lie 0.21 Å⁻¹ apart. The least direct gap is 5.41 eV, at Γ. Here k is in the reciprocal axes of the conventional cell."]}, "run_times": {"this_calculation": ["revPBE+D3 single point, 2 runs (14 atoms): 4 s (63 k-points, spin-polarised) and 4 s (245 k-points) on 4 vCPUs (AMD EPYC).", "revPBE+D3 relaxation (14 atoms, 63 k-points, 5 steps): 8 s on 4 vCPUs (AMD EPYC).", "revPBE+D3 single point with band energies, 2 runs (14 atoms, 63 k-points): 2 s (bands at 18 k-points) and 5 s (bands at 72 k-points) on 4 vCPUs (AMD EPYC).", "s-dftd3, D3 dispersion energies at several volumes (14 atoms): 1 s on 4 vCPUs (AMD EPYC).", "Together these used 96 vCPU-seconds."]}}